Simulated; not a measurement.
{"formula": "Sr2RhO4", "space_group": "I4_1/acd", "property": "dilute substitutional solute", "of": {"solute": "Cu"}, "method": {"name": "r²SCAN supercell, relaxed in a fixed cell and corrected for its strain", "program": "dft", "known_error": "In pure non-magnetic metals, plain r²SCAN missed 22 measured heats of solution by 0.13 eV on average and up to 0.5, 32 changes of volume by 0.6 Å³ and up to 3.8, with transition metals' the worst, and 18 bindings with a vacancy by 0.07 eV and up to 0.2, and all three heats at saturation were 0.3 to 0.7 eV too high; no compound was checked; no magnet was checked in this functional."}, "notes": ["One atom of Cu took the place of one of Rh or Sr or O in a ferromagnetic supercell of 112 atoms that repeats every 10.9 Å, and the atoms were relaxed in the fixed cell. Each of four unlike sites was calculated.", "An element's sites are numbered in the order in which the structure lists them.", "The remaining notes are on the crystal's structure and ground state.", "Without a U, r²SCAN can turn an insulating oxide or halide with moments into a metal.", "r²SCAN can give a metal moments that are too large, or that the real one lacks, and can choose the wrong order."], "caution": "The crystal's structure or ground state is in some doubt; see the notes after the results.", "values": {"replaces": "Rh", "heat_of_solution_from_its_element_eV": -0.04, "chemical_potential_of_the_replaced_atom_for_that_heat_from_its_element_eV": -1.2, "heat_of_solution_at_saturation_eV": 0.73, "change_of_volume_Å3_per_solute_atom": -1.8, "solute_moment_μB": 0.8}, "structure": {"origin_choice": 2, "cell": {"a": 5.448, "c": 25.834}, "sites": [["Sr", "16d", 0, 0.25, 0.0508], ["Rh", "8a", 0, 0.25, 0.375], ["O", "16d", 0, 0.25, 0.2953], ["O", "16f", 0.2004, 0.4504, 0.125]], "relaxed_in": "r²SCAN", "starting_structure": "a calculated one from the Materials Project"}, "ground_state": {"method": "r²SCAN", "program": "dft", "energy_above_hull_meV_per_atom": 0, "magnetic_order": "ferromagnetic", "kind_of_order_is_decided_in_this_method": false}, "notes_on_the_results": {"notes": ["Its heat of solution on Rh is −0.04 eV, counted from fcc Cu (space group Fm-3m), so dissolving it gives off heat. That is for the growth of the host that favours the solute most, with a chemical potential, counted from the element at 0 K, of −1.20 eV for Rh, in equilibrium with O₂ gas at 1000 K and 1 bar and solid Sr₄RhO₆ from the Materials Project. The heat would be 1.22 eV on Sr, 3.81 eV on O2 and 4.19 eV on O1, in the growth that favours each. So those differences needn't be site preferences. The Cu prefers the site of Rh to that of Sr by 1.37 eV where the host is grown poorest in Rh, the site of Rh to that of Sr by 1.05 eV where it is poorest in Sr, and the site of Rh to that of Sr by 0.94 eV where it is poorest in O. At saturation the heat on Rh is 0.73 eV, with chemical potentials, counted from the elements at 0 K, of −0.77 eV for Cu and −1.20 eV for Rh, in equilibrium with O₂ gas at 1000 K and 1 bar, solid Sr₄RhO₆ from the Materials Project and solid Sr₃CuRhO₆ from the Materials Project. The higher the heat at saturation, the less dissolves.", "With the Cu on Rh, relaxing moves the nearest atoms: 6 O by 0.02 Å outwards. The Cu stays on the site, and as nearest neighbours has 6 O at 1.99 to 2.08 Å. By the cell's stress and the host's bulk modulus, each atom of Cu would shrink the crystal by 1.8 Å³, or 13% of a mean atom's volume. The Cu has a moment of 0.80 μB, along the host's. It changes the crystal's net moment by +2.03 μB.", "On Sr the Cu would change the volume by −4.4 Å³, ends 0.78 Å off the site, has a moment of 0.60 μB along the host's, and has 4 O at 2.00 to 2.09 Å. On O2 it would change the volume by +12.3 Å³, ends 0.82 Å off the site, has next to no moment, and has 2 O at 1.97 to 2.10 Å and 2 Rh at 2.26 to 2.35 Å. On O1 it would change the volume by +11.9 Å³, has next to no moment, and has 1 Rh at 2.34 Å and 1 Sr at 2.66 Å.", "No site between the atoms was calculated. Each cell was relaxed again after the Cu had been pushed 0.3 Å off its place, so that no symmetry could hold it. That gained no more than 0.02 eV. A lower form may still have been missed. Zero-point motion and the entropy of vibrations are left out.", "The remaining notes are on the crystal's structure and ground state.", "The magnetic order is undecided, since the lowest states are too close to rank with confidence.", "The Rh ions lie on a symmetry axis and, by a rough count from the net moment, may have their d level partly filled. Uniform strains that split it led to no clearly lower state, but no run started from a Jahn–Teller distortion that alternates from ion to ion. So r²SCAN could have missed a gap that needs such a distortion, or an order of the orbitals or charges.", "The ground state leaves out spin–orbit coupling, which is strong on Rh, and can change or remove the moments, and with them the order and any gap."]}, "run_times": {"this_property": ["Choice of a supercell, 2 runs: 2 s each on 16 vCPUs (AMD EPYC).", "r²SCAN single point, 11 runs (spin-polarised): from 47 s (28 atoms, 384 k-points) to 4.2 min (112 atoms, 12 k-points) on 16 vCPUs, summing to 24 min.", "r²SCAN single point, 4 runs (112 atoms, 96 k-points, spin-polarised): 6.7 to 19 min each on 32 vCPUs, summing to 46 min.", "r²SCAN relaxation in a fixed cell, 13 runs (112 atoms, 12 k-points, spin-polarised): from 2.6 min (5 steps) to 8.8 min (12 steps) on 16 vCPUs (AMD EPYC), summing to 58 min.", "Together these used 47 vCPU-hours.", "Its runs, timed or not, include those on the perfect crystal, but not any shared ones behind its elements' energies and its competing phases."]}}